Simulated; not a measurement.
{"formula": "Mg14ZnFeO16", "space_group": "Pmmm", "property": "dielectric response", "method": {"name": "r²SCAN+U (U = 2.5 eV on Fe) finite displacements for the vibrations and the Born charges, by forces and Berry phases, and HSE06 perturbation theory for the electronic permittivity, at 0 K, in its magnetic order", "program": "dft", "known_error": "In our tests of this method on magnetic insulators in which HSE06 gave a value, most of them with a U, the electronic permittivity was typically 5% from the measured one (12 crystals, whose mean errors reached 10%), and the static one typically 7% (15, many measured at room temperature, whose mean errors reached 21%)."}, "notes": ["But for a few atoms, the crystal's cell is nearly 16 copies of a smaller one. The smaller cell's bands and phonon branches are folded into this one's zone, so a gap may be direct, or a state or mode lie at Γ, only by that folding.", "The indices and the reflectance, at normal incidence, hold well below the gap and above the vibrations, and the polarisability is by Clausius and Mossotti's relation. A single permittivity is a mean over directions, and the single index and the reflectance follow from the mean electronic permittivity. The principal indices are listed lowest first, and the birefringence is their spread.", "Tensors have x along a and y in the plane of a and b, and a Born tensor is that of the atom at its site's listed position, with a row for each direction of the field. An element's sites are numbered in the structure's order.", "The listed frequencies are harmonic, at Γ and transverse, with each degenerate set given once. Stability away from Γ wasn't calculated.", "The remaining notes are on the crystal's structure and ground state.", "In our tests on oxides, the gap in r²SCAN with a U missed measured ones by 0.5 eV on average, and was about as often too wide as too narrow.", "r²SCAN+U can choose the wrong magnetic order, or give one to a crystal that really has none."], "caution": "Some of these results are doubtful; see the notes after them.", "structure": {"cell": {"a": 4.205, "b": 8.451, "c": 8.458}, "sites": [["Mg", "1a", 0, 0, 0], ["Mg", "1e", 0, 0.5, 0], ["Mg", "2o", 0.5, 0.2495, 0], ["Mg", "2p", 0.5, 0.2471, 0.5], ["Mg", "2s", 0.5, 0, 0.2496], ["Mg", "2t", 0.5, 0.5, 0.2474], ["Mg", "4u", 0, 0.2499, 0.25], ["Zn", "1c", 0, 0, 0.5], ["Fe", "1g", 0, 0.5, 0.5], ["O", "1b", 0.5, 0, 0], ["O", "1d", 0.5, 0, 0.5], ["O", "1f", 0.5, 0.5, 0], ["O", "1h", 0.5, 0.5, 0.5], ["O", "2m", 0, 0.2496, 0], ["O", "2n", 0, 0.2462, 0.5], ["O", "2q", 0, 0, 0.2456], ["O", "2r", 0, 0.5, 0.2438], ["O", "4v", 0.5, 0.2503, 0.251]], "relaxed_in": "r²SCAN+U (U = 2.5 eV on Fe)", "starting_structure": "a calculated one from the Materials Project"}, "values": {"static_permittivity": 10.7, "electronic_permittivity": 3.17, "ionic_permittivity": 7.51, "refractive_index": 1.78, "principal_refractive_indices": [1.773, 1.784, 1.788], "birefringence": 0.014, "reflectance_below_the_gap": 0.079, "electronic_polarisability_Å3_per_formula_unit": 30.1, "static_permittivity_tensor": [[10.7, 0, 0], [0, 10.6, 0], [0, 0, 10.8]], "electronic_permittivity_tensor": [[3.2, 0, 0], [0, 3.18, 0], [0, 0, 3.14]], "born_charges_e": [{"site": "Mg1", "mean": 2.02, "tensor": [[1.97, 0, 0], [0, 1.97, 0], [0, 0, 2.12]]}, {"site": "Mg2", "mean": 2.03, "tensor": [[1.97, 0, 0], [0, 1.98, 0], [0, 0, 2.13]]}, {"site": "Mg3", "mean": 2.01, "tensor": [[1.99, 0, 0], [0, 1.99, 0], [0, 0, 2.05]]}, {"site": "Mg4", "mean": 1.98, "tensor": [[2.01, 0, 0], [0, 2.01, 0], [0, 0, 1.92]]}, {"site": "Mg5", "mean": 2.0, "tensor": [[2.0, 0, 0], [0, 1.99, 0], [0, 0, 2.0]]}, {"site": "Mg6", "mean": 1.99, "tensor": [[2.0, 0, 0], [0, 1.97, 0], [0, 0, 2.0]]}, {"site": "Mg7", "mean": 2.0, "tensor": [[1.97, 0, 0], [0, 2.01, 0.02], [0, 0.02, 2.01]]}, {"site": "Zn", "mean": 2.29, "tensor": [[2.34, 0, 0], [0, 2.36, 0], [0, 0, 2.16]]}, {"site": "Fe", "mean": 2.15, "tensor": [[2.52, 0, 0], [0, 2.05, 0], [0, 0, 1.88]]}, {"site": "O1", "mean": -2.02, "tensor": [[-1.99, 0, 0], [0, -1.98, 0], [0, 0, -2.08]]}, {"site": "O2", "mean": -2.08, "tensor": [[-2.45, 0, 0], [0, -1.97, 0], [0, 0, -1.84]]}, {"site": "O3", "mean": -2.02, "tensor": [[-1.99, 0, 0], [0, -1.98, 0], [0, 0, -2.09]]}, {"site": "O4", "mean": -2.11, "tensor": [[-2.71, 0, 0], [0, -1.86, 0], [0, 0, -1.77]]}, {"site": "O5", "mean": -2.02, "tensor": [[-1.98, 0, 0], [0, -1.99, 0], [0, 0, -2.09]]}, {"site": "O6", "mean": -2.05, "tensor": [[-1.94, 0, 0], [0, -2.47, 0], [0, 0, -1.75]]}, {"site": "O7", "mean": -2.05, "tensor": [[-1.96, 0, 0], [0, -1.98, 0], [0, 0, -2.22]]}, {"site": "O8", "mean": -2.01, "tensor": [[-1.95, 0, 0], [0, -1.87, 0], [0, 0, -2.22]]}, {"site": "O9", "mean": -1.98, "tensor": [[-1.97, 0, 0], [0, -1.98, 0], [0, 0, -1.98]]}], "infrared_active_frequencies_cm-1": [157, 159, 171, 172, 208, 218, 246, 255, 257, 261, 284, 284, 287, 289, 312, 324, 326, 332, 342, 344, 360, 361, 362, 382, 385, 389, 391, 399, 407, 409, 411, 411, 414, 417, 421, 422, 427, 440, 442, 443, 443, 448, 450, 456, 495, 496, 499, 499, 537, 541, 549, 562, 573, 601, 607], "permittivity_that_each_adds": [0.09, 0.02, 0.07, 0.02, 0.06, 0.02, 0.0, 0.03, 0.04, 0.01, 0.0, 0.0, 0.0, 0.0, 0.05, 0.13, 0.0, 0.03, 0.17, 0.06, 0.13, 0.04, 0.0, 1.78, 1.92, 0.38, 1.82, 0.11, 0.0, 0.0, 0.02, 0.3, 0.03, 0.0, 0.0, 0.02, 0.01, 0.02, 0.0, 0.0, 0.01, 0.0, 0.03, 0.01, 0.01, 0.01, 0.01, 0.0, 0.02, 0.0, 0.0, 0.0, 0.0, 0.01, 0.0], "other_optical_frequencies_cm-1": [205, 206, 212, 214, 257, 259, 302, 308, 316, 322, 326, 335, 338, 360, 368, 369, 370, 372, 372, 394, 405, 409, 412, 417, 418, 443, 450, 450, 452, 463, 485, 492, 496, 497, 577, 599, 625, 627], "highest_polar_longitudinal_frequency_cm-1": 706}, "ground_state": {"method": "r²SCAN+U", "program": "dft", "energy_above_hull_meV_per_atom": 10, "magnetic_order": "antiferromagnetic"}, "notes_on_the_results": {"notes": ["Those differ slightly, which adds to the error of any difference between the runs, and can by itself fail a check.", "Perturbation theory here doesn't take r²SCAN with spin, so the electronic permittivity is HSE06's, on the same structure. The field's k-mesh was a little too coarse. So HSE06's response is corrected by half of the change that PBEsol+U shows from that mesh to a converged one, since HSE06's electronic permittivity changed by about that share in our tests. Uncorrected, the mean electronic permittivity is 3.15.", "Of the 7.51 that the ions add to the mean permittivity, 1.92 comes from the vibration at 385 cm⁻¹ (kinetic energy 55% O and 45% Mg), 1.82 from that at 391 cm⁻¹ (53% O and 47% Mg) and 1.78 from that at 382 cm⁻¹ (52% O and 48% Mg). The lowest vibration that adds 0.1 or more is at 324 cm⁻¹ (79% Mg and 19% O), and adds 0.13. The polar vibrations' mean frequency, weighted by what each adds and taken over inverse squares, is 367 cm⁻¹. That leaves out those under 159 cm⁻¹, which together add only 0.09.", "The lowest optical vibration's kinetic energy is 70% Zn, 13% Fe and 11% Mg, and the highest one's 72% O and 28% Mg.", "The structure's symmetry forbids piezoelectricity.", "For comparison, the crystal was relaxed again and calculated wholly in PBEsol, with a U of 3.5 eV on Fe. Its volume there is 0.5% larger. Its gap on the k-mesh is then 2.69 eV. That gives a mean electronic permittivity of 3.53 and a static one of 11.5, with the lowest vibration at 152 cm⁻¹. That relaxation, and any run in PBEsol with phonons or Berry phases, count in this record's times, but not in its values.", "The remaining notes are on the crystal's structure and ground state.", "The lowest calculated mixture of competing phases rests on the fitted energy of Fe, with which that metal's compounds are usually off by 0.1 eV for each of its atoms, and seldom by over 0.3. Alloys and other metal-rich compounds of Fe are left out in r²SCAN+U, and one of them might lower the mixture.", "The electrons with a U may settle in several states, and the search for others didn't end, so a lower one may have been missed."]}, "run_times": {"this_property": ["r²SCAN+U finite-difference Γ-point phonons with their ground state (64 atoms, 3×3×3 k-mesh, spin-polarised): 57 min on 16 vCPUs (AMD EPYC).", "r²SCAN+U single point with Berry-phase polarisation, 49 runs (64 atoms, 3×3×3 k-mesh, spin-polarised): 15 s to 4.1 min each on 16 vCPUs, summing to 73 min.", "HSE06 single point (64 atoms, 4 k-points, spin-polarised): 15 min on 16 vCPUs (Intel Xeon).", "HSE06 DFPT permittivity and Born charges with their ground state (64 atoms, 4 k-points, spin-polarised): 29 min on 32 vCPUs (AMD EPYC).", "PBEsol+U single point, 4 runs (64 atoms, spin-polarised): from 14 s (3×3×3 k-mesh) to 81 s (96 k-points) on 16 vCPUs, summing to 2.4 min.", "PBEsol+U search for the lowest filling of the orbitals (64 atoms, 4 k-points, spin-polarised, light settings): 82 s on 16 vCPUs (AMD EPYC).", "PBEsol+U single point with band energies, 4 runs (64 atoms, 96 k-points, spin-polarised): from 52 s (bands at 15 k-points) to 83 s (bands at 43 k-points) on 16 vCPUs, summing to 4.4 min.", "PBEsol+U DFPT permittivity and Born charges with their ground state (64 atoms, 4 k-points, spin-polarised): 3.1 min on 16 vCPUs (AMD EPYC).", "PBEsol+U DFPT permittivity and Born charges with their ground state (64 atoms, 36 k-points, further k-points of its own for the field's response, spin-polarised): 7.3 min on 16 vCPUs (AMD EPYC).", "PBEsol+U relaxation (64 atoms, 3×3×3 k-mesh, spin-polarised, 5 steps): 32 s on 16 vCPUs (AMD EPYC).", "PBEsol+U DFPT Γ-point phonons, permittivity and Born charges with their ground state (64 atoms, 36 k-points, 144-point k-mesh for the field's response in a reduced basis, spin-polarised): 3.1 h on 32 vCPUs (AMD EPYC).", "Together these used 158 vCPU-hours."]}}